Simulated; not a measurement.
{"formula": "Zr(IO3)4", "space_group": "P4/n", "property": "relaxed structure and formation energy", "method": {"name": "r²SCAN+rVV10", "program": "our DFT code", "known_error": "On layered crystals in our tests, it missed measured formation enthalpies by 0.08 eV per atom and volumes by 1.9% on average. Its competing phases and elements may have used any of our builds. Put on one zero, their energies agreed within 0.13 meV per atom in nine of ten, but about one magnetic run in fifty ended in another state."}, "notes": ["A learned potential took the relaxation's first steps, and DFT finished it. No distortion of lower symmetry was looked for, except any that an order of spins or orbitals brings, so the crystal may be unstable against one.", "The values with spin–orbit coupling rest on a further run, with no atom moved. All the others leave it out. In our tests on six compounds, our DFT code and VASP differed by 0.01 eV per atom on average in the coupling's effect on the formation energy.", "The hull is built from a list of measured and predicted phases of these elements, in the same method. Most of those were relaxed by a learned potential and then loosely by DFT, which in a few left the potential's cell as it was.", "In our tests the cohesive energies of 22 transition metals missed by 0.4 eV per atom on average, and a compound carries its elements' errors in proportion.", "A label such as O1 counts that element's sites, in the structure's order.", "The formation energy is relative to ω-Zr (lower in r²SCAN+rVV10 than its usual form), solid I₂ and O₂ molecules.", "Our list of phases has no other structure of this formula, so none was compared.", "The gap in r²SCAN+rVV10 is typically 20 to 30% too narrow, by our tests."], "caution": "Some of these results are doubtful; see the notes after them.", "structure": {"origin_choice": 2, "cell": {"a": 8.375, "c": 7.362}, "sites": [["Zr", "2c", 0.25, 0.25, 0.0582], ["I", "8g", 0.0016, 0.0319, 0.7276], ["O", "8g", -0.0006, 0.6506, 0.4481], ["O", "8g", 0.0428, 0.1765, 0.2211], ["O", "8g", 0.045, 0.34, 0.9037]], "relaxed_in": "r²SCAN+rVV10", "before_relaxation": {"source": "a measured one from the Crystallography Open Database", "space_group": "P4/n", "origin_choice": 2, "cell": {"a": 8.38, "c": 7.49}, "sites": [["Zr", "2c", 0.25, 0.25, 0.0603], ["I", "8g", 0.0061, 0.0302, 0.7301], ["O", "8g", 0.0022, 0.6547, 0.4422], ["O", "8g", 0.0404, 0.1787, 0.2173], ["O", "8g", 0.043, 0.3411, 0.9071]]}}, "values": {"formation_energy_eV_per_atom": -0.951, "energy_above_hull_meV_per_atom": 0, "cohesive_energy_eV_per_atom": 3.66, "band_gap_eV": 3.73, "density_g_per_cm3": 5.09, "volume_Å3_per_atom": 15.19, "magnetic_order": "none", "formation_energy_with_spin_orbit_eV_per_atom": -0.936, "band_gap_with_spin_orbit_eV": 3.7, "dimensions_of_bonding": 3, "is_polar": false, "nearest_neighbours_Å": {"I–O": 1.82, "Zr–O": 2.19}, "neighbours": {"Zr": "8 O (4 at 2.19 and 4 at 2.20 Å) [ZrO₈ square antiprism]", "I": "4 O (2 at 1.82, 1 at 1.86 and 1 at 2.44 Å) [IO₃ trigonal pyramid]", "O1": "2 I at 1.82 and 2.44 Å (105° apart)", "O2": "1 I at 1.82 Å and 1 Zr at 2.20 Å (I–O–Zr 123°)", "O3": "1 I at 1.86 Å and 1 Zr at 2.19 Å (I–O–Zr 131°)"}, "lowest_mixture_of_other_formulas": [{"formula": "I2O5", "space_group": "P2_1/c", "share_of_atoms": 0.824, "formation_energy_eV_per_atom": -0.289, "structure_is_from": "the Materials Project"}, {"formula": "ZrO2", "space_group": "P2_1/c", "share_of_atoms": 0.176, "formation_energy_eV_per_atom": -3.802, "structure_is_from": "the Materials Project"}], "energy_above_that_mixture_meV_per_atom": -42}, "measured": ["Measured at an unlisted temperature: a = 8.380 Å and c = 7.490 Å (Larson and Cromer, Acta Crystallographica 14, 128, 1961; COD 2310431). The relaxed volume is 1.8% smaller. In the measured cell, the relaxed fractional coordinates put every atom within 0.07 Å of its measured place.", "Measured: density 5.01 g/cm³ (single crystal, direct density measurement).", "Measured: density 5 g/cm³ (tetragonal, single crystal, 298 K).", "Measured: density 4.99 g/cm³ (single crystal, X-ray density, X-ray diffraction).", "Measured: volume 15.47 Å³/atom (diffraction)."], "notes_on_the_results": {"notes": ["Through its 8 O, Zr shares corners with 8 I. Through its 4 O, I shares an edge with 1 I, and corners with 2 Zr.", "The strongest bonds, judged by their lengths, form a three-dimensional network, which would be layers without the I–O bonds of 2.44 Å or more.", "The relaxed crystal is itself among the listed phases, one from the Materials Project, and the Materials Project or the COD lists a sample in its space group.", "No moments survive from a start with parallel spins.", "Whether the band gap is direct is left open, since the calculated cell is nearly 2 copies of a smaller one, whose bands it folds together."]}, "run_times": {"relaxation_and_ground_state": ["The learned potential PET-MAD, first guess at the structure, which DFT may not use (34 atoms): 15 s on 4 vCPUs (Intel Xeon).", "Our DFT code, r²SCAN+rVV10 single point, 2 runs (34 atoms): 13 s (3×3×3 k-mesh, spin-polarised) and 13 s (96 k-points) on 16 vCPUs (AMD EPYC).", "Our DFT code, r²SCAN+rVV10 single point (34 atoms, 3×3×3 k-mesh): 16 s on 4 vCPUs (AMD EPYC).", "Our DFT code, r²SCAN+rVV10 relaxation (34 atoms, 3×3×3 k-mesh, 9 steps): 11 s on 16 vCPUs (AMD EPYC).", "Our DFT code, r²SCAN+rVV10 single point with band energies, 2 runs (34 atoms, 3×3×3 k-mesh): 11 s (bands at 31 k-points) and 13 s (bands at 24 k-points) on 16 vCPUs (AMD EPYC).", "Our DFT code, r²SCAN+rVV10+SOC single point with band energies (34 atoms, 3×3×3 k-mesh, bands at 9 k-points): 28 s on 16 vCPUs (AMD EPYC).", "Together these used 26 vCPU-minutes."]}}